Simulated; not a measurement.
{"formula": "BaRh2P2", "space_group": "I4/mmm", "property": "surface energy and work function", "of": {"face": "(1 0 1)", "termination": "P, with Rh at 0.38 Å beneath it as cut"}, "method": {"name": "r²SCAN on a slab", "program": "dft", "known_error": "In our r²SCAN tests, work functions were 0.2 eV too low on average and up to 0.7 (37 faces of 16 crystals), and five elements' mean surface energies within 21% of measurement; compounds' are untested."}, "notes": ["Those differ slightly, which adds to the error of any difference between the runs, and can by itself fail a check.", "The surface stress is rough: in our test on one face of a metal, it went from 0.8 to 1.9 N/m with the mesh and the thickness.", "The cut breaks 15.2 Ba–P (3.39 Å), 7.6 Rh–P (2.34 Å) and 7.6 Rh–Rh (2.79 Å) bonds per nm², for the two new faces together.", "The slab is bare and stoichiometric. A learned potential (PET-OMat) chose its cut and starting positions, from which r²SCAN relaxed it. A reconstruction may have been missed, and no other thickness was tried."], "caution": "Some of these results are doubtful; see the notes after them.", "structure": {"cell": {"a": 3.941, "c": 12.772}, "sites": [["Ba", "2a", 0, 0, 0], ["Rh", "4d", 0, 0.5, 0.25], ["P", "4e", 0, 0, 0.3495]], "relaxed_in": "r²SCAN", "starting_structure": "a calculated one from the Materials Project", "slab": {"atoms": 20, "thickness_A": 15.1, "surface_cell": {"a": 3.94, "b": 6.97, "gamma": 106.4}}}, "values": {"surface_energy_J_per_m2": 0.91, "work_function_eV": 4.13, "tensile_surface_stress_averaged_over_directions_N_per_m": 0.5, "outer_atoms_move_out_from_slab_middle_A": {"P": 0.04}}, "ground_state": {"method": "r²SCAN", "program": "dft", "energy_above_hull_meV_per_atom": 0, "magnetic_order": "none"}, "notes_on_the_results": {"notes": ["Another cut of this face, which the learned potential puts about as low or lower, wasn't calculated to the end or failed a check."]}, "run_times": {"this_property": ["The learned potential PET-OMat, first guess at the structure, which DFT may not use (5 atoms): 7 s on 4 vCPUs (AMD EPYC).", "The learned potential PET-OMat, screening and relaxations of candidate slabs, 3 runs (at most 112 atoms): from 25 s (1 face) to 1.9 min (12 faces) on 16 vCPUs, summing to 2.9 min.", "r²SCAN relaxation in a fixed cell (20 atoms, 49 k-points, cell with vacuum, 5 steps): 19 s on 16 vCPUs (AMD EPYC).", "r²SCAN single point (20 atoms, 100 k-points, cell with vacuum): 95 s on 4 vCPUs (Intel Xeon Platinum 8488C).", "r²SCAN single point, 2 runs: 66 s (5 atoms, 2,254 k-points) and 67 s (10 atoms, 1,100 k-points) on 4 vCPUs (Intel Xeon).", "r²SCAN relaxation in a fixed cell, 3 runs (cell with vacuum): from 49 s (20 atoms, 60 k-points, 6 steps) to 2.1 min (40 atoms, 30 k-points, 5 steps) on 16 vCPUs (Intel Xeon), summing to 4.0 min.", "r²SCAN single point, 4 runs: from 22 s (20 atoms, 112 k-points, cell with vacuum) to 1.8 min (40 atoms, 56 k-points, cell with vacuum) on 16 vCPUs, summing to 4.2 min.", "r²SCAN single point (5 atoms, 2,016 k-points): 43 s on 4 vCPUs (AMD EPYC).", "Together these used 3.4 vCPU-hours.", "These runs were for 4 cuts of its faces together."]}}